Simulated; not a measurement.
{"material": "amorphous SiO₂/largely crystalline HfO₂ with an oxide layer of Li, at 10.9×10¹⁴ cations/cm²", "family": "thinner and thicker dipole layers between amorphous silica and largely crystalline hafnia", "design": {"dopant": "Li", "codopant": null, "share": 50, "cations": 12}, "added_cations_1e14_per_cm2": {"Li": 10.88}, "method": "Learned potentials made this structure. NEP89 quenched the two films, and PET-MAD relaxed them, and then, with every mass set to 25 u, melted the middle of the stack at 5000 K, held it at 3200 K for 4.5 ps, cooled it to 1400 K in 9 ps and then to 100 K, and relaxed it. r²SCAN at 500 eV (PAW, Γ point, dipole correction) then relaxed it for up to 12 steps, towards 0.12 eV/Å. Atoms tagged 0 stayed where the potentials put them, and those tagged 2 moved as one body. The undoped stacks' and crystalline oxides' values were calculated beforehand in the DFT code, with the same PAW files. A threshold shift is the vacuum step of a blank, which is the same stack with a layer of HfO₂, less this stack's. The blank's layer has as many cations as this one. What HSE06 adds to the blank is taken from a blank with eight. No cell was tested for whether bonds still join the silica to the hafnia.", "check_against_measurements": "At this dose the method failed its check. With La, Al and Y, mean shifts from the blank were 0.37 V off, where predicting no shift gives 0.29, though the three came out in the measured order. From the stack with no layer, which wasn't the check's zero, they were 0.20 V off. The measured values were interpolated or scaled from other doses, and the other elements and quantities are unchecked at this one. No measured shift was compared for Li.", "limits": "There is no silicon channel, gate metal or fixed charge, and the layer was put at the interface by hand. The potentials have no explicit long-range electrostatics. PET-MAD's energies favour large dipoles more than r²SCAN's do, so it probably exaggerates differences between layers. The slab's free faces can set its gap. The melt's height is fixed by an assumed volume for each oxide, which the added thickness mostly repeats.", "note": "This is one small glass. Its step scatters from glass to glass by 0.6 to 1.2 V, depending on the layer, so only the mean of many is a prediction. A state's shares are as the DFT code divides it among the atoms, and another division would give other shares.", "zero_of_the_shifts": "The blank only adds HfO₂ to HfO₂, which should shift nothing, yet its vacuum step lies 0.41 ± 0.05 V from that of the stack with no layer, for an unknown cause. So the zero of these shifts is unsure by about that much, and those from the blank were mostly more negative than the measured ones.", "threshold_shift_of_all_cells_V": {"mean": -1.073, "standard_error": 0.085, "cells": 125, "mean_from_the_stack_with_no_layer": -0.671}, "r2SCAN": {"vacuum_step_hafnia_less_silica_eV": 0.42, "slab_gap_eV": 3.988, "highest_filled_state_shares": {"O": 0.95, "Si": 0.0, "Hf": 0.05, "Li": 0.0}, "lowest_empty_state_shares": {"O": 0.68, "Si": 0.27, "Hf": 0.0, "Li": 0.05}, "threshold_shift_V": -1.469, "largest_force_left_eV_per_angstrom": 0.089, "dopants": {"Li": {"effective_coordination_number": 3.02, "oxygen_bond_angstrom": 1.994, "share_of_its_oxygens_on_Si": 0.59, "share_of_its_oxygens_on_Hf": 0.53}}, "Si_O_Si_bridges": 41, "oxygens_on_one_Si": 14, "O_O_bonds": 0}, "structure_from_the_learned_potentials": {"cell_angstrom": [10.5, 10.5, 28.0], "elements": "O O Si O O Si O O O O Si Si O Si O O Si Si Si O Si O O O Si Si O O O O Si Si O O O O Si O O O O O Si O Si Si O Si O O O O Si O O O O O O O O Si O Si Si Si O O Si O O O O O Hf O O O O O O Hf Hf Hf Hf O Hf Hf O O O O O O O Hf O Hf O O O O O O Hf O Hf Hf O O Hf O Hf O O O O O Hf Hf Hf O O Hf O O O Hf O O O Hf Hf O O Hf O O O O Hf Hf O O O Li Li Li Li O Li Li Li Li Li O Li O O Li Li O", "tags": "100111001101111001110010100101000110100000010100001100010110011111110101211221212111122111112222212112211222112221221111111122221112212212112222111111111111111111", "positions_angstrom": [[1.815, 6.591, 13.826], [4.109, 6.675, 7.444], [1.584, 4.051, 7.967], [6.866, 3.352, 10.953], [8.559, 5.967, 14.376], [2.777, 5.548, 13.043], [2.352, 7.379, 5.691], [8.678, 5.124, 7.584], [2.676, 2.24, 10.03], [8.966, 3.812, 9.685], [1.629, 8.667, 6.411], [8.17, 7.292, 15.33], [1.881, 10.0, 15.043], [1.279, 8.002, 9.627], [5.202, 2.268, 12.694], [1.655, 8.47, 8.038], [7.398, 9.168, 8.5], [2.054, 10.122, 11.384], [6.98, 8.552, 11.305], [2.852, 8.969, 12.29], [3.836, 0.393, 6.269], [2.869, 3.189, 7.499], [2.887, 7.635, 10.092], [0.127, 3.354, 7.803], [3.79, 7.91, 11.477], [7.943, 5.652, 6.22], [7.91, 9.407, 5.4], [7.666, 7.134, 11.196], [6.96, 10.434, 7.58], [0.893, 9.342, 10.515], [5.672, 6.67, 7.864], [6.789, 10.482, 5.959], [5.194, 10.15, 5.719], [3.209, 10.295, 10.16], [5.319, 8.443, 11.241], [5.534, 3.272, 6.625], [7.929, 9.987, 14.048], [0.074, 8.82, 5.924], [6.182, 8.06, 8.56], [6.534, 6.389, 6.533], [7.602, 4.289, 5.348], [2.514, 9.981, 6.017], [3.943, 3.288, 6.27], [5.196, 1.563, 10.05], [9.007, 8.393, 6.126], [5.409, 2.724, 11.191], [3.984, 0.674, 7.875], [2.973, 6.073, 6.438], [8.116, 2.613, 7.251], [3.692, 1.853, 5.515], [0.128, 6.95, 9.827], [1.895, 4.53, 9.488], [9.042, 3.619, 8.099], [3.614, 4.779, 5.616], [7.008, 1.477, 5.315], [4.37, 3.958, 10.82], [8.846, 6.849, 5.573], [3.885, 6.489, 12.229], [7.611, 3.37, 14.443], [8.65, 8.45, 7.724], [5.913, 5.393, 8.832], [3.752, 1.145, 9.458], [9.171, 1.951, 11.561], [8.487, 3.293, 11.158], [2.756, 3.79, 10.626], [7.757, 4.757, 13.59], [8.961, 6.932, 16.676], [6.203, 5.129, 13.39], [7.038, 2.917, 6.085], [7.585, 9.549, 10.047], [1.665, 5.462, 7.189], [2.129, 4.439, 12.001], [0.516, 5.878, 22.679], [7.59, 2.08, 17.255], [8.404, 3.988, 18.456], [8.157, 7.619, 20.67], [5.436, 0.624, 20.865], [4.416, 8.502, 14.448], [8.201, 2.367, 22.624], [4.343, 9.257, 19.099], [0.511, 2.378, 22.684], [5.5, 9.198, 16.187], [3.022, 7.667, 18.546], [10.178, 7.454, 18.209], [2.103, 2.841, 16.011], [0.509, 9.38, 22.685], [6.909, 4.118, 22.252], [2.578, 8.134, 15.0], [6.585, 7.282, 15.634], [4.334, 2.329, 18.977], [5.252, 4.112, 16.245], [9.558, 0.519, 16.763], [8.157, 4.116, 20.666], [8.201, 9.364, 22.63], [5.436, 4.123, 20.862], [1.659, 7.629, 22.256], [0.186, 0.626, 20.868], [3.446, 0.51, 18.458], [2.907, 7.635, 20.669], [1.902, 1.36, 17.306], [1.929, 9.526, 18.358], [8.157, 0.615, 20.672], [5.436, 7.627, 20.864], [9.298, 2.273, 19.115], [4.646, 4.163, 18.146], [0.184, 7.628, 20.869], [4.321, 2.374, 21.151], [6.907, 7.619, 22.254], [6.901, 9.571, 17.799], [6.608, 4.755, 18.273], [1.657, 0.628, 22.259], [8.206, 5.863, 22.625], [9.572, 2.373, 21.153], [0.78, 8.118, 16.484], [5.76, 2.372, 22.679], [2.952, 9.38, 22.629], [3.554, 2.222, 14.885], [4.38, 0.168, 16.79], [5.097, 3.466, 14.386], [0.848, 10.126, 16.741], [8.916, 2.26, 15.671], [8.695, 8.623, 14.582], [3.611, 4.774, 14.161], [8.252, 0.484, 18.349], [2.908, 4.126, 20.666], [2.957, 5.878, 22.62], [2.954, 2.382, 22.627], [9.574, 5.872, 21.153], [9.319, 4.013, 16.682], [7.502, 9.583, 12.478], [4.181, 5.974, 18.998], [9.57, 9.375, 21.156], [6.906, 0.618, 22.256], [3.713, 7.795, 16.686], [5.764, 5.872, 22.676], [4.324, 5.875, 21.147], [9.388, 5.758, 19.032], [0.186, 4.123, 20.868], [1.396, 6.548, 18.572], [9.572, 9.301, 18.898], [1.662, 4.126, 22.254], [4.32, 9.376, 21.154], [5.759, 9.372, 22.682], [2.907, 0.632, 20.672], [8.899, 0.761, 14.091], [3.703, 8.646, 8.679], [6.736, 8.186, 19.238], [8.646, 0.267, 11.248], [2.86, 0.731, 13.869], [6.621, 10.237, 14.931], [6.162, 5.399, 10.616], [1.764, 4.71, 19.028], [9.438, 6.476, 11.492], [5.372, 6.813, 14.053], [9.936, 5.438, 15.759], [0.372, 2.612, 15.046], [6.475, 5.552, 16.567], [2.686, 4.132, 17.38], [8.704, 4.55, 12.238], [9.062, 6.548, 8.972], [10.481, 1.546, 13.008], [1.64, 0.794, 12.321]]}, "structure_after_r2SCAN": {"cell_angstrom": [10.5, 10.5, 28.0], "elements": "O O Si O O Si O O O O Si Si O Si O O Si Si Si O Si O O O Si Si O O O O Si Si O O O O Si O O O O O Si O Si Si O Si O O O O Si O O O O O O O O Si O Si Si Si O O Si O O O O O Hf O O O O O O Hf Hf Hf Hf O Hf Hf O O O O O O O Hf O Hf O O O O O O Hf O Hf Hf O O Hf O Hf O O O O O Hf Hf Hf O O Hf O O O Hf O O O Hf Hf O O Hf O O O O Hf Hf O O O Li Li Li Li O Li Li Li Li Li O Li O O Li Li O", "tags": "100111001101111001110010100101000110100000010100001100010110011111110101211221212111122111112222212112211222112221221111111122221112212212112222111111111111111111", "positions_angstrom": [[1.81, 6.104, 13.768], [4.109, 6.675, 7.444], [1.584, 4.051, 7.967], [6.895, 3.091, 10.832], [8.697, 5.247, 14.494], [2.8, 5.112, 12.988], [2.352, 7.379, 5.691], [8.678, 5.124, 7.584], [2.62, 1.988, 9.987], [8.991, 3.706, 9.69], [1.629, 8.667, 6.411], [8.282, 6.554, 15.426], [1.922, 9.26, 15.208], [1.309, 7.76, 9.558], [5.34, 1.88, 12.614], [1.655, 8.47, 8.038], [7.398, 9.168, 8.5], [2.16, 9.757, 11.368], [7.044, 8.108, 11.145], [3.031, 8.619, 12.203], [3.836, 0.393, 6.269], [2.869, 3.189, 7.499], [2.911, 7.347, 9.984], [0.127, 3.354, 7.803], [3.842, 7.477, 11.376], [7.943, 5.652, 6.22], [7.91, 9.407, 5.4], [7.821, 6.765, 10.775], [6.96, 10.434, 7.58], [0.952, 9.002, 10.566], [5.672, 6.67, 7.864], [6.789, 10.482, 5.959], [5.194, 10.15, 5.719], [3.226, 10.026, 10.074], [5.396, 7.912, 11.129], [5.534, 3.272, 6.625], [8.0, 9.201, 14.07], [0.074, 8.82, 5.924], [6.182, 8.06, 8.56], [6.534, 6.389, 6.533], [7.602, 4.289, 5.348], [2.514, 9.981, 6.017], [3.943, 3.288, 6.27], [5.194, 1.288, 10.031], [9.007, 8.393, 6.126], [5.455, 2.451, 11.14], [3.984, 0.674, 7.875], [2.973, 6.073, 6.438], [8.116, 2.613, 7.251], [3.692, 1.853, 5.515], [0.166, 6.689, 9.638], [1.941, 4.381, 9.516], [9.042, 3.619, 8.099], [3.614, 4.779, 5.616], [7.008, 1.477, 5.315], [4.375, 3.646, 10.802], [8.846, 6.849, 5.573], [3.822, 6.037, 12.081], [7.887, 2.66, 14.359], [8.65, 8.45, 7.724], [5.913, 5.393, 8.832], [3.735, 0.93, 9.466], [9.182, 1.62, 11.43], [8.513, 2.981, 11.08], [2.761, 3.507, 10.593], [7.877, 4.109, 13.646], [9.056, 6.161, 16.776], [6.326, 4.507, 13.502], [7.038, 2.917, 6.085], [7.578, 9.363, 10.095], [1.665, 5.462, 7.189], [2.111, 3.981, 12.014], [0.744, 4.909, 22.636], [7.724, 1.243, 17.27], [8.569, 3.037, 18.442], [8.384, 6.65, 20.628], [5.664, -0.345, 20.823], [4.47, 7.808, 14.461], [8.428, 1.399, 22.582], [4.565, 8.312, 19.038], [0.739, 1.409, 22.642], [5.596, 8.399, 16.222], [3.22, 6.704, 18.523], [10.385, 6.508, 18.258], [2.116, 1.846, 16.087], [0.737, 8.412, 22.643], [7.136, 3.15, 22.209], [2.651, 7.418, 15.101], [6.691, 6.526, 15.703], [4.524, 1.37, 18.942], [5.383, 3.367, 16.198], [9.62, -0.35, 16.661], [8.384, 3.148, 20.624], [8.428, 8.396, 22.588], [5.663, 3.155, 20.819], [1.886, 6.66, 22.214], [0.414, -0.343, 20.826], [3.575, -0.438, 18.475], [3.134, 6.666, 20.627], [1.942, 0.417, 17.46], [2.108, 8.533, 18.429], [8.384, -0.353, 20.63], [5.663, 6.658, 20.821], [9.521, 1.324, 19.066], [4.811, 3.214, 18.108], [0.412, 6.66, 20.827], [4.548, 1.406, 21.108], [7.135, 6.651, 22.212], [7.046, 8.716, 17.791], [6.771, 3.798, 18.264], [1.884, -0.34, 22.217], [8.433, 4.894, 22.582], [9.799, 1.404, 21.111], [0.942, 7.212, 16.524], [5.987, 1.403, 22.636], [3.18, 8.411, 22.587], [3.547, 1.589, 14.807], [4.435, -0.637, 16.745], [5.008, 2.926, 14.336], [0.87, 9.208, 16.933], [9.0, 1.448, 15.616], [8.79, 7.873, 14.635], [3.716, 4.387, 14.088], [8.401, -0.389, 18.308], [3.135, 3.158, 20.623], [3.185, 4.91, 22.578], [3.182, 1.413, 22.585], [9.801, 4.904, 21.11], [9.502, 3.133, 16.676], [7.513, 8.827, 12.524], [4.383, 5.012, 18.951], [9.797, 8.407, 21.114], [7.133, -0.35, 22.214], [3.898, 6.923, 16.672], [5.991, 4.904, 22.633], [4.552, 4.907, 21.105], [9.604, 4.79, 19.004], [0.413, 3.155, 20.825], [1.602, 5.574, 18.523], [9.838, 8.449, 18.773], [1.889, 3.158, 22.212], [4.547, 8.407, 21.112], [5.986, 8.403, 22.64], [3.134, -0.336, 20.63], [8.92, 0.011, 13.905], [3.681, 8.558, 8.721], [6.865, 7.277, 19.173], [8.437, 0.034, 11.826], [2.927, -0.066, 13.897], [6.735, 9.479, 14.996], [6.472, 5.193, 10.491], [1.907, 3.732, 19.007], [9.525, 5.954, 11.307], [5.414, 6.102, 14.187], [10.009, 4.635, 15.807], [0.444, 1.74, 15.009], [6.61, 4.753, 16.64], [2.82, 3.152, 17.353], [8.742, 4.154, 12.226], [8.922, 6.597, 9.074], [10.66, 1.093, 13.019], [1.789, 0.393, 12.364]]}, "run_times": ["melt and quench of 2 cells with the learned potential PET-MAD, 64 runs (162 atoms): 2,382 to 5,534 s each on 4 vCPUs (AMD EPYC, Intel Xeon).", "r²SCAN relaxation, 125 runs (162 atoms): 84 to 815 s each on 16 vCPUs (AMD EPYC, Intel Xeon).", "HSE06 single point, 4 runs (162 atoms): 413 to 590 s each on 16 vCPUs (AMD EPYC)."]}